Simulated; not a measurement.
{"formula": "YCr4Al8", "space_group": "I4/mmm", "property": "relaxed structure and formation energy", "method": {"name": "r²SCAN", "program": "dft", "known_error": "On magnetic metals in our tests, it missed measured formation enthalpies by 0.08 eV per atom and volumes by 2% on average."}, "notes": ["A learned potential took the relaxation's first steps, and DFT finished it. No distortion of lower symmetry was looked for, except any that an order of spins or orbitals brings, so the crystal may be unstable against one.", "The hull is built from a list of measured and predicted phases of these elements, in the same method. Most of those were relaxed by a learned potential and then loosely by DFT, which in a few left the potential's cell as it was.", "In our tests the cohesive energies of 22 transition metals missed by 0.4 eV per atom on average, and a compound carries its elements' errors in proportion.", "The states at the Fermi level are averaged over about 0.1 eV.", "A label such as Al1 counts that element's sites, in the structure's order.", "Our list of phases has no other structure of this formula, so none was compared.", "r²SCAN puts the magnetic metals Cr, Fe and Co too low in energy beside many of their compounds, so one that has been made can seem unstable, most of all where that element is among its competing phases. In our tests, the formation energies of CoSb, Co₂P, Zr₂Co, HfCo₂, FeGe, FeSi and Cr₃Si lay about 0.1 to 0.2 eV per atom above measured ones, but those of Pt's alloys with Cr or Fe (CrPt₃, FePt, FePt₃ and Fe₃Pt) lay about as far below.", "r²SCAN can give a metal moments that are too large, or that the real one lacks, and can choose the wrong order."], "structure": {"cell": {"a": 9.014, "c": 5.19}, "sites": [["Y", "2a", 0, 0, 0], ["Cr", "8f", 0.25, 0.25, 0.25], ["Al", "8i", 0.3486, 0, 0], ["Al", "8j", 0.2742, 0.5, 0]], "relaxed_in": "r²SCAN", "before_relaxation": {"source": "a calculated one from the Materials Project", "space_group": "I4/mmm", "cell": {"a": 8.919, "c": 5.054}, "sites": [["Y", "2a", 0, 0, 0], ["Cr", "8f", 0.25, 0.25, 0.25], ["Al", "8i", 0.337, 0, 0], ["Al", "8j", 0.2773, 0.5, 0]]}}, "values": {"formation_energy_eV_per_atom": -0.307, "energy_above_hull_meV_per_atom": 0, "cohesive_energy_eV_per_atom": 3.91, "band_gap_eV": 0.0, "states_at_fermi_level_per_eV_per_atom": 0.28, "unenhanced_sommerfeld_coefficient_mJ_per_K2_per_mol_of_atoms": 0.65, "density_g_per_cm3": 4.04, "volume_Å3_per_atom": 16.22, "magnetic_order": "antiferromagnetic", "kind_of_order_is_decided_in_this_method": true, "net_moment_μB_per_formula_unit": 0.0, "dimensions_of_bonding": 3, "is_polar": false, "nearest_neighbours_Å": {"Cr–Cr": 2.6, "Cr–Al": 2.61, "Al–Al": 2.73, "Y–Al": 3.14}, "neighbours": {"Y": "12 Al (4 at 3.14 and 8 at 3.30 Å) and 8 Cr at 3.44 Å", "Cr": "2 Cr at 2.60 Å, 8 Al (4 at 2.61 and 4 at 2.75 Å) and 2 Y at 3.44 Å [icosahedron]", "Al1": "9 Al (1 at 2.73, 4 at 2.82 and 4 at 3.23 Å), 4 Cr at 2.75 Å and 1 Y at 3.14 Å", "Al2": "4 Cr at 2.61 Å, 6 Al (4 at 2.82 and 2 at 2.88 Å) and 2 Y at 3.30 Å [distorted icosahedron]"}, "lowest_mixture_of_other_formulas": [{"formula": "CrAl", "space_group": "Pm-3m", "share_of_atoms": 0.462, "formation_energy_eV_per_atom": -0.232, "structure_is_by_analogy": true}, {"formula": "CrAl3", "space_group": "I4/mmm", "share_of_atoms": 0.308, "formation_energy_eV_per_atom": -0.201, "structure_is_from": "the Materials Project"}, {"formula": "YAl2", "space_group": "Fd-3m", "share_of_atoms": 0.231, "formation_energy_eV_per_atom": -0.581, "structure_is_from": "the Materials Project"}], "energy_above_that_mixture_meV_per_atom": -4}, "notes_on_the_results": {"notes": ["The formation energy is relative to hcp Y (ferromagnetic in r²SCAN, unlike the real metal; the moments lower it by about 40 meV per atom), antiferromagnetic bcc Cr and fcc Al.", "The relaxed crystal is itself among the listed phases, one from the Materials Project, and the Materials Project or the COD lists a sample in its space group."]}, "run_times": {"relaxation_and_ground_state": ["r²SCAN single point, 6 runs (13 atoms): from 4 s (256 k-points, light settings) to 39 s (256 k-points, spin-polarised, light settings) on 4 vCPUs, summing to 2.3 min.", "r²SCAN single point, 21 runs (spin-polarised): from 6 s to 2.4 min (both of those: 26 atoms, 128 k-points, light settings) on 16 vCPUs, summing to 8.1 min.", "r²SCAN relaxation, 5 runs (spin-polarised): from 27 s (13 atoms, 180 k-points, 4 steps) to 12 min (26 atoms, 100 k-points, 7 steps) on 16 vCPUs, summing to 22 min.", "r²SCAN single point with band energies (26 atoms, 250 k-points, bands at 77 k-points, spin-polarised): 35 s on 16 vCPUs (AMD EPYC).", "Together these used 8.4 vCPU-hours."]}}